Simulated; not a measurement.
{"formula": "Ba5Ru2O9(O2)", "space_group": "C2/c", "property": "lattice thermal conductivity", "of": {"temperature_K": 600}, "method": {"name": "the phonons' Boltzmann equation with three-phonon, four-phonon and isotope scattering but none by spins, and wave-like tunnelling between branches, on forces from r²SCAN", "program": "The DFT code, phono3py 4.13 and FourPhonon 1.3, with our own scripts for the force constants", "known_error": "In our tests near 300 K, some in PBEsol, crystals that were too anharmonic for this method or had imaginary modes came out at 0.3 to 4 times the measured value."}, "notes": ["The crystal is taken as perfectly ordered, and any mixing of its elements on one kind of site, as in a solid solution, would usually lower the conductivity, and greatly if their masses differ widely.", "An element's sites are numbered in the order in which the structure lists them.", "Wavevectors q are in the reciprocal axes of the conventional cell.", "The remaining notes are on the crystal's structure and ground state.", "r²SCAN can choose the wrong magnetic order, or give one to a crystal that really has none."], "caution": "Some of these results are doubtful; see the notes after them.", "structure": {"cell": {"a": 5.981, "b": 10.311, "c": 18.094, "beta": 91}, "sites": [["Ba", "4e", 0, 0.1645, 0.25], ["Ba", "8f", 0.001, 0.4995, 0.1387], ["Ba", "8f", 0.0061, 0.165, 0.4833], ["Ru", "8f", 0.0051, 0.1677, 0.6739], ["O", "4e", 0, 0.6837, 0.25], ["O", "8f", 0.0091, 0.011, 0.6206], ["O", "8f", 0.1073, 0.4637, 0.5001], ["O", "8f", 0.2209, 0.2435, 0.8872], ["O", "8f", 0.2214, 0.0955, 0.7526], ["O", "8f", 0.2413, 0.2445, 0.6219]], "relaxed_in": "r²SCAN", "starting_structure": "a calculated one from the Alexandria database"}, "values": {"conductivity_W_per_m_K": null}, "ground_state": {"method": "r²SCAN", "program": "dft", "energy_above_hull_meV_per_atom": 0, "magnetic_order": "antiferromagnetic"}, "notes_on_the_results": {"notes": ["The conductivity isn't settled, since at 600 K the calculated widths of its phonons are on average 26.6% of their frequencies, counting none as over 100%, and we trust this perturbation theory only up to 8%. Without four-phonon scattering, whose calculated rates are unsure once they are so high, the mean width would be 10.4%. The fitted force constants give no imaginary phonon.", "The solution itself came to 0.59 W/(m K), as a mean over directions. That and the figures below may be far off, and count as no values. In our tests, crystals that were too anharmonic mostly came out at 0.4 to 0.9 times their measured conductivities, but CuI at 4 times. The force constants were fitted to the forces in 36 randomly displaced supercells, with Born charges found by perturbation theory with PBEsol+U, on the crystal as relaxed in that, with a U of 3.5 eV on Ru.", "By direction, the solution came to 0.58 W/(m K) along a, 0.58 along b and 0.60 along c.", "The forces are those of the antiferromagnetic state that was calculated, at 0 K. Its spins then have less symmetry than the crystal, so the fit averages the force constants over their domains, and misses the harmonic forces by 0.2%. Heat that the spins carry is left out, and so is their scattering of phonons. That scattering would lower the lattice's part, above all where the spins are disordered. In our test at 300 K, MnF₂, MnO and MnTe, and NiO and Fe₂O₃ with a U, came out at 0.7 to 1.4 times their measured conductivities, but Cr₂O₃ at 3.4 times.", "The heat capacity is 2.53 MJ/(m³ K). In displacements as large as classical thermal motion's, the cubic forces are 25% of the harmonic ones. The strongest bonds set that figure, which says little of a loosely held atom. Over all the modes, most of which carry little heat, the phonons' widths are on average 26.6% of their frequencies, and would be 10.4% without four-phonon scattering. Four-phonon collisions make 33% of the scattering of those that carry the heat.", "Half of the heat is carried by phonons below 160 cm⁻¹, and nine tenths below 657, in a spectrum that reaches 869 and whose widest gap runs from 737 to 868. Half is carried by free paths of over 0.61 nm, in modes that hold 2.3% of the heat capacity. Half is carried by phonons that are faster than 2.0 km/s, and half by those that live longer than 0.33 ps. These medians follow whichever modes still carry the heat, so more scattering can raise them.", "By frequency, in steps of 100 cm⁻¹ from zero, the shares of the heat are 43, 10, 6, 8, 5, 8 and 17%, with 3% above 700. By branch, counted from the lowest at each wavevector, the first 6 carry 12, 14, 1, 1, 1 and 1%, and the other 102 together 69%.", "These are the 8 modes with the largest shares of the heat on this mesh of 126 wavevectors, each with its number of equivalent wavevectors, its frequency, speed and lifetime, and their joint share: branch 2 at q = (0, 0, 1/3), ×2, 16 cm⁻¹, 2.5 km/s, 6.5 ps, 3.8%; branch 1 at q = (0, 1/3, 1/3), ×4, 29 cm⁻¹, 2.2 km/s, 2.2 ps, 3.0%; branch 2 at q = (1/7, 0, 0), ×2, 21 cm⁻¹, 2.5 km/s, 2.8 ps, 2.3%; branch 1 at q = (0, 1/3, 0), ×2, 24 cm⁻¹, 2.1 km/s, 2.7 ps, 2.3%; branch 2 at q = (1/7, 1/3, 0), ×4, 32 cm⁻¹, 2.3 km/s, 1.5 ps, 2.1%; branch 2 at q = (0, 1/3, 0), ×2, 26 cm⁻¹, 2.3 km/s, 1.9 ps, 1.8%; branch 1 at q = (0, 0, 1/3), ×2, 16 cm⁻¹, 2.6 km/s, 2.6 ps, 1.6%; branch 2 at q = (1/7, 1/3, 1/3), ×4, 34 cm⁻¹, 2.1 km/s, 1.5 ps, 1.5%. The modes nearest Γ also stand for the longer waves that the mesh misses, so their shares, and those of the lowest frequencies, depend on the mesh. The four-phonon rates are sampled at random, so the lifetime and share of a mode that is scattered mostly that way can be far off.", "It would be 24% higher without four-phonon scattering, the same with one isotope of each element, and the same by relaxation times, which treat every collision as resisting the flow. Tunnelling between modes gives 72% of it, or 0.42 W/(m K), which is left out of the shares of the heat above. Our own correction for the longest sound waves, which phono3py's mesh samples poorly, gives 3% of the conductivity. In grains of 100 nm, whose walls scatter every phonon, it is 0.58 W/(m K), or 98% as much. Of the heat in those grains, tunnelling aside, half is carried below 163 cm⁻¹ and nine tenths below 657, and the lowest three branches carry 27%. With the bulk crystal's tunnelling, the conductivity within such a grain is 0.58 W/(m K) along a, 0.58 along b and 0.59 along c. Tunnelling isn't calculated again for the mean values without four-phonon scattering, with one isotope of each element and in grains, but is held at 0.42 W/(m K).", "By the fitted force constants, the lowest optical mode at Γ is 32 cm⁻¹, with 78% of its kinetic energy on O (60% on O3) and 21% on Ba (19% on Ba3); and the lowest mode of the waves that double the cell, at q = (0, 0, 1/2), is 23 cm⁻¹, with 66% of its kinetic energy on Ba (27% on Ba2 and 25% on Ba3), 18% on Ru and 16% on O. Under 40 cm⁻¹ the fit can be off by tens of cm⁻¹, and can hide a weak instability.", "At 600 K its phonons are strongly damped. Heat then also shifts their frequencies, which is left out, and can change the value by a third or more.", "A separate calculation of its harmonic spectrum, by frozen waves, found no imaginary mode at its own wavevectors.", "The remaining notes are on the crystal's structure and ground state.", "Against the structure on which the magnetic orders were first compared, the lowest one's relaxation strains the crystal by up to 1.6% and shifts atoms by up to 0.11 Å.", "Without a U, the gap in r²SCAN of a compound with moments on an open d shell can be several times too narrow.", "The ground state leaves out spin–orbit coupling, which is strong on Ru, and can change or remove the moments, and with them the order and any gap."]}, "run_times": {"this_property": ["Drawing of randomly displaced supercells: 8 s on 4 vCPUs (AMD EPYC).", "r²SCAN single point, 38 runs (spin-polarised): from 79 s (216 atoms, 2 k-points) to 7.8 min (360 atoms, 1 k-point) on 16 vCPUs, summing to 2.2 h.", "r²SCAN single point, 2 runs (360 atoms, 2×2×2 k-mesh, spin-polarised): 8.7 to 12 min each on 32 vCPUs.", "PBEsol+U single point, 2 runs (72 atoms, spin-polarised): 29 s (12 k-points) and 69 s (48 k-points) on 16 vCPUs (AMD EPYC).", "PBEsol+U relaxation (72 atoms, 12 k-points, spin-polarised, 6 steps): 74 s on 16 vCPUs (AMD EPYC).", "PBEsol+U single point with band energies, 2 runs (72 atoms, 48 k-points, spin-polarised): 1.9 min (bands at 16 k-points) and 3.2 min (bands at 48 k-points) on 16 vCPUs (AMD EPYC).", "PBEsol+U DFPT permittivity and Born charges with their ground state (72 atoms, 24 k-points, 64-point k-mesh for the field's response in a reduced basis, spin-polarised): 33 min on 32 vCPUs (AMD EPYC).", "phono3py and FourPhonon, phonon Boltzmann transport with three-phonon scattering and randomly sampled four-phonon processes, after a fit of force constants to given forces (36 atoms, 126 three-phonon q-points): 12 min on 16 vCPUs (Intel Xeon).", "Together these used 69 vCPU-hours."]}}